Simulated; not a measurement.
{"formula": "Cu2In2O5", "space_group": "Pna2_1", "property": "infrared spectrum", "method": {"name": "r²SCAN, from the harmonic vibrations at Γ and the Born charges, with those charges from Berry phases, and with the electronic permittivity in HSE06", "program": "dft", "known_error": "In our tests of r²SCAN on 200 measured infrared and Raman lines of 41 crystals, half of the frequencies were within 1.6% and nine in ten within 7%, soft ones worst, but no intensity was compared with a measurement; none of those tests was on a magnet."}, "notes": ["In our tests HSE06's electronic permittivity was 5% below the measured one in MnO, and 7 to 25% below PBEsol+U's in four oxides.", "By symmetry, the optical modes are 27A2, seen in Raman spectra alone; and 26A1 + 26B1 + 26B2, seen in both Raman and infrared spectra.", "Only a few kinds of bond are examined in naming a mode's motion, so it may also stretch others.", "The lines are at their harmonic, transverse frequencies. Stability away from Γ wasn't calculated. Intensities are areas, averaged over directions and for a mole of the formula as it's written. A relative one has the largest as 100, and is null where symmetry forbids the line. Brackets give the direction of the field that is absorbed. Only the main shares of the kinetic energy are given.", "The remaining notes are on the crystal's structure and ground state.", "r²SCAN can choose the wrong magnetic order, or give one to a crystal that really has none."], "caution": "The crystal's structure or ground state is in some doubt; see the notes after the results.", "structure": {"cell": {"a": 10.577, "b": 3.296, "c": 12.3}, "sites": [["Cu", "4a", 0.0095, 0.1627, 0], ["Cu", "4a", 0.24, 0.3471, 0.1062], ["In", "4a", 0.0384, 0.291, 0.7181], ["In", "4a", 0.2116, 0.2888, 0.3885], ["O", "4a", 0.071, 0.2112, 0.1503], ["O", "4a", 0.0775, 0.7758, 0.3594], ["O", "4a", 0.1244, 0.1897, 0.5528], ["O", "4a", 0.1724, 0.7915, 0.7467], ["O", "4a", 0.1787, 0.2955, 0.9557]], "relaxed_in": "r²SCAN", "starting_structure": "a measured one from the Crystallography Open Database"}, "values": {"infrared_active_lines": 78, "strongest_line_cm-1": 460, "its_intensity_km_per_mol": 1172, "total_intensity_km_per_mol": 4858, "highest_polar_longitudinal_frequency_cm-1": 648, "lines": [{"frequency_cm-1": 67, "symmetry": "A2", "relative_intensity": null, "raman_active": true, "kinetic_energy": "In 53%, Cu 34%"}, {"frequency_cm-1": 69, "symmetry": "A1 (∥ c)", "relative_intensity": 0, "raman_active": true, "kinetic_energy": "In 64%, Cu 19%, O 16%"}, {"frequency_cm-1": 70, "symmetry": "B1 (∥ a)", "relative_intensity": 0, "raman_active": true, "kinetic_energy": "In 64%, Cu 20%, O 16%"}, {"frequency_cm-1": 74, "symmetry": "A2", "relative_intensity": null, "raman_active": true, "kinetic_energy": "In 76%, O 17%"}, {"frequency_cm-1": 81, "symmetry": "A1 (∥ c)", "relative_intensity": 0, "raman_active": true, "kinetic_energy": "In 42%, Cu 41%, O 18%"}, {"frequency_cm-1": 88, "symmetry": "B1 (∥ a)", "relative_intensity": 0, "raman_active": true, "kinetic_energy": "In 74%"}, {"frequency_cm-1": 91, "symmetry": "B2 (∥ b)", "relative_intensity": 0, "raman_active": true, "kinetic_energy": "In 62%, Cu 25%"}, {"frequency_cm-1": 93, "symmetry": "A2", "relative_intensity": null, "raman_active": true, "kinetic_energy": "In 60%, Cu 27%"}, {"frequency_cm-1": 93, "symmetry": "A1 (∥ c)", "relative_intensity": 0, "raman_active": true, "kinetic_energy": "In 75%"}, {"frequency_cm-1": 95, "symmetry": "A1 (∥ c)", "relative_intensity": 0, "raman_active": true, "kinetic_energy": "In 64%, Cu 20%, O 16%"}, {"frequency_cm-1": 100, "symmetry": "B2 (∥ b)", "relative_intensity": 0, "raman_active": true, "kinetic_energy": "In 78%"}, {"frequency_cm-1": 109, "symmetry": "A2", "relative_intensity": null, "raman_active": true, "kinetic_energy": "In 78%"}, {"frequency_cm-1": 110, "symmetry": "B2 (∥ b)", "relative_intensity": 0, "raman_active": true, "kinetic_energy": "In 73%, Cu 16%"}, {"frequency_cm-1": 118, "symmetry": "B1 (∥ a)", "relative_intensity": 0, "raman_active": true, "kinetic_energy": "Cu 81%"}, {"frequency_cm-1": 118, "symmetry": "A1 (∥ c)", "relative_intensity": 0, "raman_active": true, "kinetic_energy": "Cu 82%"}, {"frequency_cm-1": 121, "symmetry": "B2 (∥ b)", "relative_intensity": 0, "raman_active": true, "kinetic_energy": "Cu 84%"}, {"frequency_cm-1": 121, "symmetry": "A2", "relative_intensity": null, "raman_active": true, "kinetic_energy": "Cu 93%"}, {"frequency_cm-1": 132, "symmetry": "A2", "relative_intensity": null, "raman_active": true, "kinetic_energy": "In 51%, Cu 35%"}, {"frequency_cm-1": 132, "symmetry": "B2 (∥ b)", "relative_intensity": 0, "raman_active": true, "kinetic_energy": "In 53%, Cu 34%"}, {"frequency_cm-1": 132, "symmetry": "B1 (∥ a)", "relative_intensity": 0, "raman_active": true, "kinetic_energy": "Cu 71%, In 26%"}, {"frequency_cm-1": 137, "symmetry": "A1 (∥ c)", "relative_intensity": 0, "raman_active": true, "kinetic_energy": "Cu 74%, In 24%"}, {"frequency_cm-1": 145, "symmetry": "B1 (∥ a)", "relative_intensity": 0, "raman_active": true, "kinetic_energy": "In 53%, Cu 32%"}, {"frequency_cm-1": 148, "symmetry": "B2 (∥ b)", "relative_intensity": 0, "raman_active": true, "kinetic_energy": "Cu 65%, In 32%"}, {"frequency_cm-1": 148, "symmetry": "A1 (∥ c)", "relative_intensity": 0, "raman_active": true, "kinetic_energy": "In 58%, Cu 33%"}, {"frequency_cm-1": 150, "symmetry": "A2", "relative_intensity": null, "raman_active": true, "kinetic_energy": "Cu 56%, In 41%"}, {"frequency_cm-1": 156, "symmetry": "B1 (∥ a)", "relative_intensity": 0, "raman_active": true, "kinetic_energy": "In 81%"}, {"frequency_cm-1": 168, "symmetry": "A2", "relative_intensity": null, "raman_active": true, "kinetic_energy": "In 46%, Cu 39%"}, {"frequency_cm-1": 170, "symmetry": "B2 (∥ b)", "relative_intensity": 0, "raman_active": true, "kinetic_energy": "In 48%, Cu 40%"}, {"frequency_cm-1": 176, "symmetry": "B1 (∥ a)", "relative_intensity": 0, "raman_active": true, "kinetic_energy": "In 75%, Cu 17%"}, {"frequency_cm-1": 183, "symmetry": "B1 (∥ a)", "relative_intensity": 3, "raman_active": true, "kinetic_energy": "In 49%, Cu 42%"}, {"frequency_cm-1": 193, "symmetry": "B2 (∥ b)", "relative_intensity": 3, "raman_active": true, "kinetic_energy": "Cu 48%, In 31%, O 21%"}, {"frequency_cm-1": 195, "symmetry": "A2", "relative_intensity": null, "raman_active": true, "kinetic_energy": "Cu 52%, In 29%, O 20%"}, {"frequency_cm-1": 210, "symmetry": "B1 (∥ a)", "relative_intensity": 0, "raman_active": true, "kinetic_energy": "Cu 55%, In 32%"}, {"frequency_cm-1": 212, "symmetry": "B2 (∥ b)", "relative_intensity": 0, "raman_active": true, "kinetic_energy": "In 58%, Cu 30%"}, {"frequency_cm-1": 213, "symmetry": "A2", "relative_intensity": null, "raman_active": true, "kinetic_energy": "In 62%, Cu 27%"}, {"frequency_cm-1": 214, "symmetry": "B1 (∥ a)", "relative_intensity": 0, "raman_active": true, "kinetic_energy": "Cu 77%, O 19%"}, {"frequency_cm-1": 219, "symmetry": "A1 (∥ c)", "relative_intensity": 15, "raman_active": true, "kinetic_energy": "Cu 45%, In 42%"}, {"frequency_cm-1": 236, "symmetry": "A1 (∥ c)", "relative_intensity": 0, "raman_active": true, "kinetic_energy": "In 67%, Cu 26%"}, {"frequency_cm-1": 237, "symmetry": "A1 (∥ c)", "relative_intensity": 0, "raman_active": true, "kinetic_energy": "Cu 43%, In 40%, O 16%"}, {"frequency_cm-1": 238, "symmetry": "A2", "relative_intensity": null, "raman_active": true, "kinetic_energy": "Cu 59%, In 21%, O 20%"}, {"frequency_cm-1": 239, "symmetry": "B2 (∥ b)", "relative_intensity": 3, "raman_active": true, "kinetic_energy": "Cu 60%, O 20%, In 19%"}, {"frequency_cm-1": 259, "symmetry": "A2", "relative_intensity": null, "raman_active": true, "kinetic_energy": "Cu 53%, In 29%, O 17%"}, {"frequency_cm-1": 261, "symmetry": "A1 (∥ c)", "relative_intensity": 0, "raman_active": true, "kinetic_energy": "Cu 55%, O 31%"}, {"frequency_cm-1": 261, "symmetry": "B2 (∥ b)", "relative_intensity": 2, "raman_active": true, "kinetic_energy": "Cu 53%, In 32%"}, {"frequency_cm-1": 272, "symmetry": "B1 (∥ a)", "relative_intensity": 0, "raman_active": true, "kinetic_energy": "Cu 48%, O 33%, In 19%"}, {"frequency_cm-1": 309, "symmetry": "A2", "relative_intensity": null, "raman_active": true, "kinetic_energy": "O 97%"}, {"frequency_cm-1": 312, "symmetry": "B1 (∥ a)", "relative_intensity": 0, "raman_active": true, "kinetic_energy": "O 95%"}, {"frequency_cm-1": 313, "symmetry": "B2 (∥ b)", "relative_intensity": 7, "raman_active": true, "kinetic_energy": "O 97%"}, {"frequency_cm-1": 315, "symmetry": "A1 (∥ c)", "relative_intensity": 0, "raman_active": true, "kinetic_energy": "O 94%"}, {"frequency_cm-1": 315, "symmetry": "B2 (∥ b)", "relative_intensity": 7, "raman_active": true, "kinetic_energy": "O 97%"}, {"frequency_cm-1": 321, "symmetry": "A2", "relative_intensity": null, "raman_active": true, "kinetic_energy": "O 96%"}, {"frequency_cm-1": 331, "symmetry": "A1 (∥ c)", "relative_intensity": 1, "raman_active": true, "kinetic_energy": "O 93%"}, {"frequency_cm-1": 334, "symmetry": "B1 (∥ a)", "relative_intensity": 0, "raman_active": true, "kinetic_energy": "O 93%"}, {"frequency_cm-1": 339, "symmetry": "B1 (∥ a)", "relative_intensity": 12, "raman_active": true, "kinetic_energy": "O 93%", "motion": "stretches Cu–O"}, {"frequency_cm-1": 346, "symmetry": "B2 (∥ b)", "relative_intensity": 51, "raman_active": true, "kinetic_energy": "O 80%"}, {"frequency_cm-1": 346, "symmetry": "A1 (∥ c)", "relative_intensity": 0, "raman_active": true, "kinetic_energy": "O 85%"}, {"frequency_cm-1": 348, "symmetry": "A2", "relative_intensity": null, "raman_active": true, "kinetic_energy": "O 89%", "motion": "stretches Cu–O"}, {"frequency_cm-1": 352, "symmetry": "A2", "relative_intensity": null, "raman_active": true, "kinetic_energy": "O 84%"}, {"frequency_cm-1": 353, "symmetry": "B2 (∥ b)", "relative_intensity": 0, "raman_active": true, "kinetic_energy": "O 97%", "motion": "stretches Cu–O"}, {"frequency_cm-1": 356, "symmetry": "B1 (∥ a)", "relative_intensity": 0, "raman_active": true, "kinetic_energy": "O 69%, Cu 24%", "motion": "stretches Cu–O"}, {"frequency_cm-1": 359, "symmetry": "A1 (∥ c)", "relative_intensity": 0, "raman_active": true, "kinetic_energy": "O 75%, Cu 16%"}, {"frequency_cm-1": 361, "symmetry": "A2", "relative_intensity": null, "raman_active": true, "kinetic_energy": "O 87%"}, {"frequency_cm-1": 369, "symmetry": "B1 (∥ a)", "relative_intensity": 0, "raman_active": true, "kinetic_energy": "O 88%"}, {"frequency_cm-1": 374, "symmetry": "A1 (∥ c)", "relative_intensity": 0, "raman_active": true, "kinetic_energy": "O 88%"}, {"frequency_cm-1": 375, "symmetry": "B1 (∥ a)", "relative_intensity": 8, "raman_active": true, "kinetic_energy": "O 89%"}, {"frequency_cm-1": 381, "symmetry": "B2 (∥ b)", "relative_intensity": 2, "raman_active": true, "kinetic_energy": "O 87%"}, {"frequency_cm-1": 395, "symmetry": "B2 (∥ b)", "relative_intensity": 22, "raman_active": true, "kinetic_energy": "O 88%"}, {"frequency_cm-1": 404, "symmetry": "A2", "relative_intensity": null, "raman_active": true, "kinetic_energy": "O 81%, Cu 16%", "motion": "stretches Cu–O"}, {"frequency_cm-1": 404, "symmetry": "A1 (∥ c)", "relative_intensity": 8, "raman_active": true, "kinetic_energy": "O 93%", "motion": "stretches Cu–O"}, {"frequency_cm-1": 406, "symmetry": "B2 (∥ b)", "relative_intensity": 3, "raman_active": true, "kinetic_energy": "O 72%, Cu 27%", "motion": "stretches Cu–O"}, {"frequency_cm-1": 406, "symmetry": "B1 (∥ a)", "relative_intensity": 12, "raman_active": true, "kinetic_energy": "O 94%"}, {"frequency_cm-1": 410, "symmetry": "A2", "relative_intensity": null, "raman_active": true, "kinetic_energy": "O 83%"}, {"frequency_cm-1": 417, "symmetry": "A1 (∥ c)", "relative_intensity": 13, "raman_active": true, "kinetic_energy": "O 77%, Cu 21%", "motion": "stretches Cu–O"}, {"frequency_cm-1": 421, "symmetry": "A1 (∥ c)", "relative_intensity": 76, "raman_active": true, "kinetic_energy": "O 75%, Cu 23%", "motion": "stretches Cu–O"}, {"frequency_cm-1": 424, "symmetry": "B2 (∥ b)", "relative_intensity": 0, "raman_active": true, "kinetic_energy": "O 90%"}, {"frequency_cm-1": 426, "symmetry": "A2", "relative_intensity": null, "raman_active": true, "kinetic_energy": "O 88%", "motion": "stretches Cu–O"}, {"frequency_cm-1": 435, "symmetry": "A1 (∥ c)", "relative_intensity": 0, "raman_active": true, "kinetic_energy": "O 87%", "motion": "stretches Cu–O"}, {"frequency_cm-1": 437, "symmetry": "B1 (∥ a)", "relative_intensity": 0, "raman_active": true, "kinetic_energy": "O 89%", "motion": "stretches Cu–O"}, {"frequency_cm-1": 445, "symmetry": "A1 (∥ c)", "relative_intensity": 0, "raman_active": true, "kinetic_energy": "O 97%"}, {"frequency_cm-1": 452, "symmetry": "A2", "relative_intensity": null, "raman_active": true, "kinetic_energy": "O 85%", "motion": "stretches Cu–O"}, {"frequency_cm-1": 454, "symmetry": "B2 (∥ b)", "relative_intensity": 4, "raman_active": true, "kinetic_energy": "O 85%", "motion": "stretches Cu–O"}, {"frequency_cm-1": 460, "symmetry": "B1 (∥ a)", "relative_intensity": 100, "raman_active": true, "kinetic_energy": "O 77%, Cu 21%", "motion": "stretches Cu–O"}, {"frequency_cm-1": 476, "symmetry": "B2 (∥ b)", "relative_intensity": 0, "raman_active": true, "kinetic_energy": "O 95%", "motion": "stretches Cu–O"}, {"frequency_cm-1": 477, "symmetry": "A2", "relative_intensity": null, "raman_active": true, "kinetic_energy": "O 95%", "motion": "stretches Cu–O"}, {"frequency_cm-1": 477, "symmetry": "A1 (∥ c)", "relative_intensity": 27, "raman_active": true, "kinetic_energy": "O 80%, Cu 18%", "motion": "stretches Cu–O"}, {"frequency_cm-1": 478, "symmetry": "B1 (∥ a)", "relative_intensity": 0, "raman_active": true, "kinetic_energy": "O 88%", "motion": "stretches Cu–O"}, {"frequency_cm-1": 526, "symmetry": "B1 (∥ a)", "relative_intensity": 0, "raman_active": true, "kinetic_energy": "O 93%", "motion": "stretches Cu–O"}, {"frequency_cm-1": 527, "symmetry": "A2", "relative_intensity": null, "raman_active": true, "kinetic_energy": "O 92%", "motion": "stretches Cu–O"}, {"frequency_cm-1": 528, "symmetry": "B2 (∥ b)", "relative_intensity": 0, "raman_active": true, "kinetic_energy": "O 92%", "motion": "stretches Cu–O"}, {"frequency_cm-1": 538, "symmetry": "A2", "relative_intensity": null, "raman_active": true, "kinetic_energy": "O 95%"}, {"frequency_cm-1": 542, "symmetry": "B2 (∥ b)", "relative_intensity": 0, "raman_active": true, "kinetic_energy": "O 94%"}, {"frequency_cm-1": 546, "symmetry": "A1 (∥ c)", "relative_intensity": 6, "raman_active": true, "kinetic_energy": "O 98%", "motion": "stretches Cu–O"}, {"frequency_cm-1": 549, "symmetry": "B2 (∥ b)", "relative_intensity": 1, "raman_active": true, "kinetic_energy": "O 90%", "motion": "stretches Cu–O"}, {"frequency_cm-1": 550, "symmetry": "A1 (∥ c)", "relative_intensity": 6, "raman_active": true, "kinetic_energy": "O 98%", "motion": "stretches Cu–O"}, {"frequency_cm-1": 553, "symmetry": "A2", "relative_intensity": null, "raman_active": true, "kinetic_energy": "O 90%", "motion": "stretches Cu–O"}, {"frequency_cm-1": 566, "symmetry": "B1 (∥ a)", "relative_intensity": 4, "raman_active": true, "kinetic_energy": "O 92%", "motion": "stretches Cu–O"}, {"frequency_cm-1": 590, "symmetry": "B1 (∥ a)", "relative_intensity": 0, "raman_active": true, "kinetic_energy": "O 91%", "motion": "stretches Cu–O"}, {"frequency_cm-1": 604, "symmetry": "A1 (∥ c)", "relative_intensity": 0, "raman_active": true, "kinetic_energy": "O 96%", "motion": "stretches Cu–O"}, {"frequency_cm-1": 605, "symmetry": "B1 (∥ a)", "relative_intensity": 9, "raman_active": true, "kinetic_energy": "O 93%", "motion": "stretches Cu–O"}, {"frequency_cm-1": 619, "symmetry": "A1 (∥ c)", "relative_intensity": 0, "raman_active": true, "kinetic_energy": "O 98%"}, {"frequency_cm-1": 623, "symmetry": "B1 (∥ a)", "relative_intensity": 0, "raman_active": true, "kinetic_energy": "O 97%"}, {"frequency_cm-1": 629, "symmetry": "B2 (∥ b)", "relative_intensity": 0, "raman_active": true, "kinetic_energy": "O 93%", "motion": "stretches Cu–O"}, {"frequency_cm-1": 631, "symmetry": "A2", "relative_intensity": null, "raman_active": true, "kinetic_energy": "O 96%", "motion": "stretches Cu–O"}, {"frequency_cm-1": 633, "symmetry": "A2", "relative_intensity": null, "raman_active": true, "kinetic_energy": "O 91%", "motion": "stretches Cu–O"}, {"frequency_cm-1": 634, "symmetry": "B2 (∥ b)", "relative_intensity": 0, "raman_active": true, "kinetic_energy": "O 94%", "motion": "stretches Cu–O"}]}, "ground_state": {"method": "r²SCAN", "program": "dft", "energy_above_hull_meV_per_atom": 25, "magnetic_order": "antiferromagnetic"}, "notes_on_the_results": {"notes": ["The Born charges, as means over directions and each element's atoms, are 1.70 for Cu, 3.43 for In and −2.05 for O. A line's dipole needn't follow from the mean Born charges, since their principal values run from 0.93 to 2.37 for Cu and from −2.61 to −1.69 for O.", "The remaining notes are on the crystal's structure and ground state.", "Without a U, the gap in r²SCAN of a compound with moments on an open d shell can be several times too narrow."]}, "run_times": {"this_property": ["r²SCAN finite-difference Γ-point phonons with their ground state (36 atoms, 56 k-points, spin-polarised): 63 min on 16 vCPUs (AMD EPYC).", "r²SCAN single point with Berry-phase polarisation, 55 runs (36 atoms, 132 k-points, spin-polarised): 72 s to 2.5 min each on 16 vCPUs (AMD EPYC), summing to 1.9 h.", "HSE06 single point (36 atoms, 24 k-points, spin-polarised): 3.1 min on 16 vCPUs (AMD EPYC).", "HSE06 DFPT permittivity and Born charges with their ground state (36 atoms, 24 k-points, further k-points of its own for the field's response, spin-polarised): 39 min on 32 vCPUs (AMD EPYC).", "Together these used 69 vCPU-hours."]}}